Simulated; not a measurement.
{"material": "amorphous Si₃N₄", "defect": "N vacancy", "method": "These results are calculated by density functional theory, in the hybrid HSE06 unless a key names another functional. The film is modelled by 6 periodic cells, with no surface, which were chosen from 32 for a low energy, a wide gap and few dangling bonds. First learned NEP potentials quenched them from the melt at about 20 K/ps and a chosen density, with springs against gas molecules, and the learned PET-MAD-S 1.6 annealed those. r²SCAN then aged each by keeping whichever of over 100 local disturbances lowered it, and r²SCAN+rVV10 relaxed it to zero stress. Plain r²SCAN then relaxed its atoms once more. Each site is a random N atom of a cell. The film only relaxes about the defect, and isn't melted or annealed with it. The search can move the defect by a bond or more, and to another place at each charge. Our plane-wave PAW DFT code relaxed each charge at fixed volume and spin, first in r²SCAN (500 eV) from distorted starts and from the neighbouring charges' structures, and then in HSE06 (450 eV) from the best of those, and at some sites also from the bond that two holes make in the cell with nothing added, at Γ. Spin–orbit coupling and zero-point motion are left out. Charged cells have Kumagai and Oba's correction, and vertical levels that of Gake et al., both in our own code, with the film's dielectric constants from perturbation theory in r²SCAN, at Γ in one to three of its cells. A carrier that is trapped away from the defect gets a point charge of its own, even in a neutral cell. Where such a neutral has one pair and no spin, the defect's point charge is shifted by the dipole of the ions' moves. With a distant carrier the correction is rough, and can be off by more than the error stated below.", "known_error": "In our tests, mostly on vacancies, H and main-group guests in oxides and nitrides, a site's thermodynamic level in HSE06 moved by 0.05 eV in VASP at the same structures (root mean square), by 0.2 in a cell four times as large, and by 0.2 with 60% more starts, which moved a mean of six sites by 0.1. Most hardly moved, and a few by 1 eV or more. Those starts moved HSE06's vertical levels by 0.4 eV, and formation energies in both HSE06 and r²SCAN by 0.2, apart from two sites in Si₃N₄. Where we compared them, HSE06's gaps of such cells lay from about 1.5 eV under measured ones (SiO₂ and AlN) to about 1 over (Nb₂O₅), so whether a level near an edge is in a real film's gap isn't settled.", "check_against_measurements": "We found no measured level of an identified defect in an amorphous nitride. In HSE06, eleven vertical levels in amorphous oxides were 0.9 eV from measured absorption, photoemission and detrapping energies (root mean square), which misses our bar of 0.6, though an absorption also has the attraction that these leave out. The error in a change was 1.2 eV, against 2.1 for predicting none. HSE06's thermodynamic levels in two silicate glasses failed against redox potentials in melts: under 80% of pairs were in order, and changes were worse than predicting none. A melt compensates each charge and these cells don't, and the errors follow the defect's charge, by about 1 eV for each unit.", "warnings": ["Some of these results are doubtful; see the notes after them."], "definitions": "A level is the Fermi level at which two relaxed charges are equal in energy, whatever barrier lies between them. A vertical level keeps the atoms of its first charge, and has no attraction between electron and hole. Each method's edges are its own highest filled and lowest empty levels of the same cell with nothing added. They can be tail states, and they and the film's own traps can lie on the miscoordinated atoms that a fast quench leaves. U is the level at which a charge gains an electron less that at which it loses one. It is given only at sites where every carrier is on or beside the defect, so its mean needn't be the difference of the mean levels. A carrier counts as spread if under about half of it lies in a sphere of 15 atoms' volume. So small a cell can't hold a shallow, hydrogen-like state. A state with no unpaired electron is spin-restricted. Each method has its own state of each charge, which is the lowest that it found before any correction, except that one with a spread carrier has to be 0.7 eV lower to count, and one with a carrier trapped elsewhere 0.5 eV. Charges that weren't tried can be lower, as the film itself can trap further carriers. A bond is any contact within 0.45 Å of the covalent radii's sum that no third atom bridges at over 80°. But two cations, or two anions, that have two N or O neighbours in common count as bonded only if they share a filled orbital near the gap. Formation energies have the Fermi level at the method's own valence edge, and exchange atoms with N₂ molecules. They leave out what the glass itself gained, where undoing the defect shows a gain. That as first relaxed is of the vacancy where it was made, with no search. An atom's spin or share is that in its Voronoi cell. Where a state lists contacts between the film's cations, two that have an N or O neighbour in common appear only if they share a filled orbital near the gap. A real bond can be missing from that list.", "charges_tried": ["+3", "+2", "+1", "0", "−1"], "site": "9 of 12", "place_angstrom": [8.1, 1.71, 3.92], "bonds_of_the_N_that_was_there_in_r2scan": "Si at 1.68, Si at 1.72, Si at 1.77 Å", "the_host_cells_atoms_by_number_of_bonds_in_r2scan": {"N": {"2": 2, "3": 58, "4": 4}, "Si": {"4": 46, "5": 2}}, "structure_before_relaxing_made_from_the_r2scan_host": {"lattice_angstrom": [[10.363, -0.041, -0.136], [-0.044, 10.863, -0.003], [-0.137, -0.004, 10.615]], "positions_angstrom": {"N1": [3.04, 2.51, 8.43], "N2": [-0.09, 9.05, 1.24], "N3": [1.96, 9.87, 6.26], "N4": [-0.07, 11.38, 4.75], "N5": [0.28, 3.41, 8.57], "N6": [6.81, 1.57, 6.49], "N7": [0.49, 6.35, 8.91], "N8": [5.92, 7.85, 3.99], "N9": [4.31, 0.57, 6.84], "N10": [3.05, 3.86, 4.14], "N11": [4.93, 1.54, 4.39], "N12": [10.06, 4.34, 0.41], "N13": [9.51, 6.53, 1.94], "N14": [2.11, 1.58, 4.83], "N15": [7.26, 5.48, 0.38], "N16": [8.99, 7.84, 4.51], "N17": [4.69, 0.67, 9.92], "N18": [4.78, 9.0, 10.05], "N19": [0.64, 0.8, 7.42], "N20": [9.69, 5.72, 6.24], "N21": [2.15, 7.24, 5.91], "N22": [6.83, 2.34, 9.8], "N23": [4.6, 6.34, 0.4], "N24": [0.63, 3.12, 2.92], "N25": [9.13, 1.8, 0.97], "N26": [2.05, 4.66, 6.71], "N27": [8.69, 7.51, 9.84], "N28": [7.23, 5.23, 6.66], "N29": [8.1, 3.93, 2.38], "N30": [4.66, 8.51, 6.81], "N31": [4.69, 3.41, 6.43], "N32": [3.4, 6.92, 8.5], "N33": [0.88, 5.75, 4.14], "N34": [4.54, 5.79, 5.53], "N35": [4.69, 3.61, 0.44], "N36": [1.81, 2.39, 0.62], "N37": [10.05, 8.76, 7.19], "N38": [7.55, 8.2, 1.79], "N39": [2.55, 10.18, 0.77], "N40": [6.65, 3.65, 4.76], "N41": [8.69, -0.62, 2.88], "N42": [6.31, 1.79, 1.8], "N43": [3.6, 1.41, 2.37], "N44": [7.56, 7.81, 6.54], "N45": [8.73, 0.95, 8.56], "N46": [0.87, 8.62, 3.64], "N47": [9.04, 2.95, 6.47], "N48": [3.75, 7.38, 2.89], "N49": [0.96, 0.48, 2.42], "N50": [7.62, 5.99, 4.08], "N51": [3.59, 9.48, 4.52], "N52": [2.67, 10.45, 8.66], "N53": [5.63, 10.14, 2.57], "N54": [8.56, 5.0, 8.76], "N55": [6.17, 7.05, 8.76], "N56": [2.23, 7.42, 0.35], "N57": [7.39, 10.55, 0.2], "N58": [5.56, 5.2, 2.7], "N59": [2.22, 4.71, 9.71], "N60": [8.18, 10.38, 5.86], "N61": [0.71, 9.08, 9.41], "N62": [2.53, 4.99, 1.76], "N63": [6.62, 9.94, 8.14], "Si64": [9.86, 1.98, 7.73], "Si65": [3.51, 10.14, 10.1], "Si66": [7.54, 6.21, 9.46], "Si67": [3.42, 2.16, 3.93], "Si68": [7.61, 0.29, 7.33], "Si69": [-0.07, 7.1, 3.56], "Si70": [3.61, 1.02, 8.36], "Si71": [1.25, 0.56, 5.87], "Si72": [4.93, 6.43, 3.76], "Si73": [6.28, 8.32, 7.52], "Si74": [5.98, 10.22, 9.72], "Si75": [1.0, 5.84, 5.91], "Si76": [5.22, 0.94, 2.8], "Si77": [3.81, 9.92, 6.21], "Si78": [7.52, 7.58, 3.44], "Si79": [2.05, 8.69, 4.9], "Si80": [8.7, 0.21, 4.36], "Si81": [7.75, 2.52, 5.39], "Si82": [1.98, 3.71, 8.28], "Si83": [2.07, 6.41, 9.5], "Si84": [8.74, 4.54, 7.14], "Si85": [10.15, 4.77, 9.37], "Si86": [2.92, 3.82, 0.46], "Si87": [9.01, 7.86, 0.9], "Si88": [2.27, 0.89, 1.43], "Si89": [0.0, 9.91, 2.71], "Si90": [6.99, 4.6, 3.44], "Si91": [5.61, 5.08, 0.93], "Si92": [0.8, 1.6, 3.7], "Si93": [5.21, 1.77, 6.05], "Si94": [1.71, 4.5, 3.22], "Si95": [7.26, 9.9, 1.81], "Si96": [1.07, 9.98, 7.97], "Si97": [3.63, 7.11, 6.8], "Si98": [0.2, 2.86, 1.2], "Si99": [5.88, 4.57, 6.0], "Si100": [3.42, 4.32, 5.73], "Si101": [7.94, 2.22, 2.23], "Si102": [5.66, 2.2, 0.15], "Si103": [3.22, 6.58, 1.46], "Si104": [8.75, 5.05, 1.27], "Si105": [8.83, 8.81, 6.04], "Si106": [4.71, 7.31, 9.63], "Si107": [1.38, 8.93, 0.37], "Si108": [10.0, 7.84, 8.69], "Si109": [8.15, 6.4, 5.68], "Si110": [8.03, 1.26, 10.16], "Si111": [4.7, 8.87, 3.36]}}, "gap_in_hse06_ev": 4.19, "gap_in_r2scan_ev": 3.3, "levels": [{"charges": "+3/+2", "above_valence_edge_in_hse06_ev": 0.16, "below_conduction_edge_in_hse06_ev": 4.02, "above_valence_edge_in_r2scan_ev": -0.72, "notes_on_hse06": ["Here neither charge is the lowest anywhere in the gap.", "Here a carrier lies mainly on the film's atoms beyond the defect's first neighbours at charge +3 and +2, in a trap that the film has anyway or that the defect made, or the defect has moved."]}, {"charges": "+2/+1", "above_valence_edge_in_hse06_ev": -0.26, "below_conduction_edge_in_hse06_ev": 4.44, "above_valence_edge_in_r2scan_ev": -0.75, "notes_on_hse06": ["Here it lies below the valence edge, so charge +2 is at best metastable.", "Here a carrier lies mainly on the film's atoms beyond the defect's first neighbours at charge +2, in a trap that the film has anyway or that the defect made, or the defect has moved."]}, {"charges": "+1/0", "above_valence_edge_in_hse06_ev": 2.58, "below_conduction_edge_in_hse06_ev": 1.61, "above_valence_edge_in_r2scan_ev": 1.91, "notes_on_hse06": ["Here a carrier lies mainly on the film's atoms beyond the defect's first neighbours at charge 0, in a trap that the film has anyway or that the defect made, or the defect has moved."]}, {"charges": "0/−1", "above_valence_edge_in_hse06_ev": 2.75, "below_conduction_edge_in_hse06_ev": 1.44, "above_valence_edge_in_r2scan_ev": 2.18, "notes_on_hse06": ["Here a carrier lies mainly on the film's atoms beyond the defect's first neighbours at charge 0, in a trap that the film has anyway or that the defect made, or the defect has moved."]}, {"charges": "+3/+1", "above_valence_edge_in_hse06_ev": -0.05, "below_conduction_edge_in_hse06_ev": 4.23, "above_valence_edge_in_r2scan_ev": -0.73, "notes_on_hse06": ["Here it lies below the valence edge, so charge +3 is at best metastable.", "Here a carrier lies mainly on the film's atoms beyond the defect's first neighbours at charge +3, in a trap that the film has anyway or that the defect made, or the defect has moved."]}], "vertical_levels": [{"from_charge": "−1", "to_charge": "0", "above_valence_edge_in_hse06_ev": 1.06, "below_conduction_edge_in_hse06_ev": 3.13}], "neutral_formation_energy_as_first_relaxed_in_hse06_ev": 3.39, "neutral_formation_energy_as_first_relaxed_in_r2scan_ev": 3.49, "states_in_hse06": [{"charge": "+3", "unpaired_electrons": 0, "carriers": "some trapped elsewhere in the film", "formation_energy_in_hse06_ev": -0.1, "formation_energy_in_r2scan_ev": 2.15, "correction_included_in_hse06_ev": 1.28, "new_bonds_between_anions": ["N28–N54 at 1.48 Å"], "shortest_new_or_shortened_unbridged_contacts_between_the_films_cations": ["Si80–Si81 at 2.30 Å"], "trapped_pairs": [{"what": "two holes, in a new bond", "mainly_on": [{"atom": "N28", "from_where_the_vacancy_was_made_angstrom": 4.5, "bonds": "N at 1.48, Si at 1.72, Si at 1.86, Si at 1.97 Å"}, {"atom": "N54", "from_where_the_vacancy_was_made_angstrom": 5.5, "bonds": "N at 1.48, Si at 1.76, Si at 1.76 Å"}]}], "other_minima": [{"uncorrected_energy_over_this_in_hse06_ev": 1.01, "unpaired_electrons": 0, "carriers": "on or beside the defect"}], "unpaired_electrons_tried_in_either_method": [0], "starts": {"HSE06": 2, "r²SCAN": 9}, "largest_force_ev_per_angstrom": 0.033, "relaxed_positions_of_atoms_that_moved_over_0.15_angstrom": {"N4": [-0.14, 11.52, 4.77], "N5": [0.16, 3.59, 8.4], "N20": [9.84, 5.66, 6.22], "N22": [7.01, 2.41, 10.27], "N25": [9.24, 1.75, 0.85], "N28": [7.42, 5.1, 6.81], "N40": [6.84, 3.56, 4.79], "N41": [8.61, -0.4, 2.94], "N47": [9.13, 2.8, 6.43], "N54": [7.99, 5.1, 8.18], "Si80": [8.59, 0.38, 4.48], "Si81": [7.8, 2.31, 5.44], "Si82": [2.01, 3.76, 8.13], "Si84": [9.22, 4.36, 7.16], "Si85": [10.66, 4.75, 9.55], "Si99": [6.01, 4.48, 6.04], "Si101": [7.72, 2.5, 1.34], "Si110": [8.15, 1.08, 10.15]}}, {"charge": "+2", "unpaired_electrons": 1, "carriers": "some trapped elsewhere in the film", "formation_energy_in_hse06_ev": 0.07, "formation_energy_in_r2scan_ev": 1.43, "correction_included_in_hse06_ev": 0.58, "shortest_new_or_shortened_unbridged_contacts_between_the_films_cations": ["Si80–Si81 at 2.32 Å"], "atoms_with_most_spin": [{"atom": "N1", "spin": 0.76, "from_where_the_vacancy_was_made_angstrom": 6.8, "bonds": "Si at 1.66, Si at 1.69 Å"}], "other_minima": [{"uncorrected_energy_over_this_in_hse06_ev": 0.56, "unpaired_electrons": 1, "carriers": "on or beside the defect"}, {"uncorrected_energy_over_this_in_hse06_ev": 1.77, "unpaired_electrons": 1}], "unpaired_electrons_tried_in_either_method": [1], "starts": {"HSE06": 4, "r²SCAN": 23}, "largest_force_ev_per_angstrom": 0.009, "relaxed_positions_of_atoms_that_moved_over_0.15_angstrom": {"N1": [3.02, 2.5, 8.28], "N4": [-0.14, 11.56, 4.76], "N22": [7.03, 2.42, 10.29], "N25": [9.28, 1.76, 0.82], "N40": [6.73, 3.5, 4.73], "N41": [8.62, -0.36, 2.94], "Si80": [8.6, 0.42, 4.48], "Si81": [7.78, 2.35, 5.46], "Si101": [7.76, 2.49, 1.34], "Si110": [8.18, 1.1, 10.14]}}, {"charge": "+1", "unpaired_electrons": 0, "carriers": "on or beside the defect", "lowest_of_the_charges_tried_at_fermi_levels": "below 2.58 eV", "formation_energy_in_hse06_ev": -0.19, "formation_energy_in_r2scan_ev": 0.68, "correction_included_in_hse06_ev": 0.12, "shortest_new_or_shortened_unbridged_contacts_between_the_films_cations": ["Si80–Si81 at 2.31 Å"], "unpaired_electrons_tried_in_either_method": [0, 2], "starts": {"HSE06": 1, "r²SCAN": 28}, "largest_force_ev_per_angstrom": 0.046, "relaxed_positions_of_atoms_that_moved_over_0.15_angstrom": {"N4": [-0.15, 11.55, 4.76], "N22": [7.01, 2.41, 10.28], "N25": [9.27, 1.77, 0.82], "N40": [6.77, 3.49, 4.7], "N41": [8.61, -0.37, 2.94], "Si80": [8.59, 0.41, 4.49], "Si81": [7.78, 2.34, 5.46], "Si101": [7.74, 2.49, 1.33], "Si110": [8.17, 1.1, 10.14]}}, {"charge": "0", "unpaired_electrons": 1, "carriers": "some trapped elsewhere in the film", "lowest_of_the_charges_tried_at_fermi_levels": "above 2.58 eV and below 2.75 eV", "formation_energy_in_hse06_ev": 2.39, "formation_energy_in_r2scan_ev": 2.6, "correction_included_in_hse06_ev": 0.11, "shortest_new_or_shortened_unbridged_contacts_between_the_films_cations": ["Si80–Si81 at 2.29 Å"], "atoms_with_most_spin": [{"atom": "Si97", "spin": 0.54, "from_where_the_vacancy_was_made_angstrom": 7.7, "bonds": "N at 1.73, N at 1.78, N at 1.78 Å"}, {"atom": "N34", "spin": 0.11, "from_where_the_vacancy_was_made_angstrom": 5.2, "bonds": "Si at 1.71, Si at 1.74, Si at 1.78 Å"}], "other_minima": [{"uncorrected_energy_over_this_in_hse06_ev": 0.65, "unpaired_electrons": 1, "carriers": "on or beside the defect"}, {"uncorrected_energy_over_this_in_hse06_ev": 1.11, "unpaired_electrons": 1, "carriers": "on or beside the defect"}, {"uncorrected_energy_over_this_in_hse06_ev": 1.16, "unpaired_electrons": 1, "carriers": "on or beside the defect"}], "unpaired_electrons_tried_in_either_method": [1], "starts": {"HSE06": 5, "r²SCAN": 27}, "largest_force_ev_per_angstrom": 0.028, "relaxed_positions_of_atoms_that_moved_over_0.15_angstrom": {"N22": [7.02, 2.41, 10.27], "N25": [9.28, 1.76, 0.8], "N28": [7.27, 5.13, 6.54], "N29": [8.15, 3.87, 2.21], "N32": [3.23, 7.21, 8.71], "N34": [4.77, 5.55, 5.18], "N40": [6.83, 3.44, 4.63], "N41": [8.61, -0.38, 2.94], "N56": [2.12, 7.42, 0.51], "N58": [5.65, 5.12, 2.59], "Si72": [5.04, 6.34, 3.68], "Si80": [8.6, 0.38, 4.49], "Si81": [7.8, 2.31, 5.44], "Si83": [2.0, 6.47, 9.62], "Si90": [7.06, 4.48, 3.35], "Si97": [3.53, 7.1, 7.02], "Si99": [5.97, 4.44, 5.8], "Si101": [7.76, 2.49, 1.31], "Si110": [8.18, 1.1, 10.12]}}, {"charge": "−1", "unpaired_electrons": 0, "carriers": "on or beside the defect", "lowest_of_the_charges_tried_at_fermi_levels": "above 2.75 eV", "formation_energy_in_hse06_ev": 5.14, "formation_energy_in_r2scan_ev": 4.77, "correction_included_in_hse06_ev": 0.23, "shortest_new_or_shortened_unbridged_contacts_between_the_films_cations": ["Si80–Si81 at 2.30 Å", "Si80–Si92 at 2.45 Å"], "unpaired_electrons_tried_in_either_method": [0], "starts": {"HSE06": 1, "r²SCAN": 27}, "largest_force_ev_per_angstrom": 0.012, "relaxed_positions_of_atoms_that_moved_over_0.15_angstrom": {"N2": [-0.13, 9.12, 1.4], "N4": [-0.14, 10.33, 4.88], "N6": [6.71, 1.62, 6.65], "N11": [4.75, 1.47, 4.49], "N14": [1.77, 1.52, 4.82], "N22": [6.97, 2.4, 10.32], "N24": [0.62, 3.24, 2.8], "N25": [9.24, 1.79, 0.82], "N40": [6.75, 3.49, 4.69], "N41": [8.56, -0.36, 2.97], "N42": [6.2, 1.79, 1.9], "N44": [7.69, 7.89, 6.5], "N46": [1.02, 8.47, 3.58], "N49": [0.84, 0.53, 2.54], "Si67": [3.18, 2.04, 4.02], "Si71": [1.12, 0.3, 5.78], "Si80": [8.81, 0.52, 4.47], "Si81": [7.76, 2.31, 5.45], "Si88": [2.15, 0.89, 1.54], "Si89": [-0.04, 9.95, 3.01], "Si92": [0.37, 1.78, 3.7], "Si95": [7.24, 10.01, 1.91], "Si101": [7.71, 2.48, 1.37], "Si102": [5.52, 2.12, 0.26], "Si105": [9.03, 9.0, 5.88], "Si110": [8.14, 1.12, 10.14]}}], "notes_on_the_results": {"warnings": ["In Si₃N₄, in both HSE06 and r²SCAN, a longer search lowered a few sites of defects in place of N by 2 eV or more, as the network rebonded about them, so these formation energies are the least settled."]}}